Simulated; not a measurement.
{"formula": "MnRu4Al3", "space_group": "Pmmm", "property": "orbital make-up of the electronic states", "method": {"name": "r²SCAN, with Löwdin's projections of the states", "program": "our DFT code", "known_error": "In our tests on 61 crystals, our DFT code and VASP agreed within 0.05 eV on a centre and 1 point on a share nine times in ten, but another choice of orbitals often changes a share by 10 to 60% of itself, and typically moves a centre by 0.1 eV, or by 0.3 for an early metal's d and 0.7 for a metal's p."}, "notes": ["Our DFT code projects the states on free atoms' orbitals, made orthogonal by Löwdin's method, and our own script averages over energy, so counts and shares are approximate.", "A shell's centre is the mean energy of the middle 80% of its filled states, over all its element's atoms, and its marks are the means around their 10% and 90% points. Its count includes its share of the bonds, so a formally empty shell has one too.", "Energies are from the Fermi level, and states are counted down to −12 eV, or −17 for Al 3p. A shell may have gaps between its marks, so its centre is a mean and needn't be a level. Weight in a distant band can pull a mark far out, and the centre too.", "Densities of states are of both spins, and are converged to about 5%, except beside narrow peaks and in dips. Those at the Fermi level are averaged over about 0.1 eV, so beside a steep edge they take in its tail.", "The rest of the states lies in shells that aren't named, such as most elements' outer s, or in no orbital, as between the atoms. Most metals' empty p shells aren't projected on, so their neighbours' counts and shares take in part of that weight.", "The remaining notes are on the crystal's structure and ground state.", "r²SCAN can give a metal moments that are too large, or that the real one lacks, and can choose the wrong order."], "structure": {"cell": {"a": 2.987, "b": 4.219, "c": 8.427}, "sites": [["Mn", "1a", 0, 0, 0], ["Ru", "1f", 0.5, 0.5, 0], ["Ru", "1h", 0.5, 0.5, 0.5], ["Ru", "2s", 0.5, 0, 0.2463], ["Al", "1c", 0, 0, 0.5], ["Al", "2r", 0, 0.5, 0.25]], "relaxed_in": "r²SCAN", "starting_structure": "a calculated one from the Alexandria database"}, "values": {"filled_shells": {"Mn 3d": {"electrons_per_atom": 5.5, "centre_eV": -2.71, "lower_mark_eV": -4.6, "upper_mark_eV": -0.9}, "Ru 4d": {"electrons_per_atom": 7.5, "centre_eV": -2.25, "lower_mark_eV": -4.8, "upper_mark_eV": -0.5}, "Al 3p": {"electrons_per_atom": 2.0, "centre_eV": -3.6, "lower_mark_eV": -6.8, "upper_mark_eV": -0.9}}, "states_at_the_fermi_level_per_eV_per_atom": 0.74, "mean_states_per_eV_per_atom_in_ranges_from_the_fermi_level": {"−1.5 to 0 eV": 1.24, "−0.3 to 0 eV": 0.92, "0 to 0.3 eV": 0.5, "0 to 1.5 eV": 0.36}, "shares_at_the_fermi_level_percent": {"Ru 4d": 77, "Al 3p": 9, "Mn 3d": 6, "the rest": 8}, "states_at_the_fermi_level_per_eV_per_atom_of_its_element": {"Mn 3d": 0.36, "Ru 4d": 1.14, "Al 3p": 0.18}}, "ground_state": {"method": "r²SCAN", "program": "our DFT code", "energy_above_hull_meV_per_atom": 24, "magnetic_order": "ferromagnetic"}, "notes_on_the_results": {"notes": ["Within 1.5 eV of the Fermi level the density of states, per eV and atom and averaged over about 0.1 eV, is highest (1.63) at −1.20 eV. It stays above half of that from −2.18 to −0.03 eV, which reaches beyond those 1.5 eV. Within 1.5 eV of the Fermi level it is lowest (0.21) at the upper end of that range.", "The remaining notes are on the crystal's structure and ground state.", "The crystal lies 24 meV per atom above another structure of this formula, one built by analogy with a form of MoRu₄Al₃, in space group P4/mmm."]}, "run_times": {"this_property": ["Our DFT code, r²SCAN single point with density of states (8 atoms, 540 k-points, 2,816-point k-mesh for the density of states, spin-polarised): 41 s on 16 vCPUs (AMD EPYC)."]}}